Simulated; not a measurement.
{"formula": "BaLa2O4", "space_group": "Pnma", "property": "point defect", "of": {"defect": "Zr on La's site", "site": ["La", "4c", 0.0733, 0.25, 0.8851]}, "method": {"name": "DD-RSH-CAM supercell at one k-point, with the atoms held where r²SCAN left them after a search in PBEsol, and corrected for its size", "program": "VASP 6.6.1, with our DFT code for the band gap and the permittivities, and pydefect 0.10.1 for the correction", "known_error": "Seventeen donors' levels were 0.19 eV from measured ones on average, but the six deeper than 0.1 eV were 0.4 off and the worst 1.7."}, "notes": ["Charges from +1 to −1 were calculated, in a supercell of 84 atoms whose images lie 10.7 Å apart. There, at one mean-value k-point, away from Γ, VASP relaxed nine defect structures with PBEsol, and then, with r²SCAN, the best at each charge that the defect held. A relaxation stops, often at its first step in the second functional, once it is predicted to gain under 4 meV more in the first or 8 meV in the second, and that gain is counted. One that runs out of steps may have up to 50 meV left. The size correction (after Kumagai and Oba) uses a static permittivity of 24 to 32 by axis. Of two sites it is on the one that is lowest at a charge of +1, by 0.25 eV in PBEsol. Its other charges were started only there, and on another site its levels may differ.", "The remaining notes are on the crystal's structure and ground state.", "The gap in r²SCAN is typically 20 to 30% too narrow, by our tests."], "caution": "Some of these results are doubtful; see the notes after them.", "values": {"host_band_gap_eV": 5.71, "stable_charges": [1, 0], "transition_levels": [{"charges": "+1/0", "above_valence_band_eV": 5.7, "below_conduction_band_eV": 0.01, "kind": "shallow donor"}]}, "structure": {"cell": {"a": 10.715, "b": 3.703, "c": 12.652}, "sites": [["Ba", "4c", 0.2508, 0.25, 0.1456], ["La", "4c", 0.0733, 0.25, 0.8851], ["La", "4c", 0.0844, 0.25, 0.3886], ["O", "4c", 0.0684, 0.25, 0.5778], ["O", "4c", 0.2852, 0.25, 0.8219], ["O", "4c", 0.3726, 0.25, 0.5164], ["O", "4c", 0.4915, 0.25, 0.2837]], "relaxed_in": "r²SCAN", "starting_structure": "a calculated one from the Materials Project"}, "ground_state": {"method": "r²SCAN", "program": "our DFT code", "energy_above_hull_meV_per_atom": 0, "magnetic_order": "none"}, "notes_on_the_results": {"notes": ["VASP then ran DD-RSH-CAM on two of the defect's structures and on the perfect cell, with the atoms held. Those are the states that were stable in r²SCAN or might become so, and the hybrid hasn't tested any other charge. The valence-band top is the perfect cell's highest level, moved by r²SCAN's step from its k-point to the true top, and the gap of 5.7 eV is DD-RSH-CAM's by our DFT code. DD-RSH-CAM's share of exact exchange falls from 100% at short range to 24% at long range, which is the inverse of the crystal's electronic permittivity, and is half way between at 0.4 Å.", "As the Fermi level rises through the gap, the defect's charge goes from +1 to 0. (+1/0) is shallow: no deeper state of its electron was found, and a hydrogen-like model with a calculated band mass of 0.84 free-electron masses binds it by roughly 0.015 eV. No negative state was found to be stable in the gap.", "Counting from the valence-band top, the study from r²SCAN's energies, in HSE06's gap of 4.5 eV, has (+1/0) shallow, about 0.015 eV from the conduction-band bottom by a hydrogen-like model.", "At a charge of +1, it has 6 O at 2.11 to 2.24 Å, where La had 6 O at 2.36 to 2.55 Å.", "In DD-RSH-CAM some of the charge is in a band at a charge of 0, so that state is left out.", "Where Zr has a partly filled d or f shell, its levels are less sure, since its structures and spins are r²SCAN's, and a hybrid too can misplace such a shell. Much of the conduction-band bottom lies on La, whose 4f levels r²SCAN misplaces, so the defect's levels are less sure than usual. At a charge of −1 the extra electrons spread widely from each of the search's usual starting structures that settled in PBEsol, whose conduction band lies too low. So four distorted starting structures were relaxed again at a k-point where that band lies 0.54 eV higher. None gave a settled structure with those electrons localised in the gap. A DX centre isn't ruled out.", "These further numbers aren't settled. A state at a charge of 0 isn't counted, since some of the charge is in a band. If it is counted, then by DD-RSH-CAM's own states, at +1 and 0, (+1/0) lies 0.16 eV below the conduction-band bottom. The energy of so spread an electron depends on the cell. At its one k-point, the perfect crystal's lowest empty level lies 0.25 eV above the conduction-band bottom, and the electron gains up to 0.37 eV by exchange with itself.", "Places off the site weren't searched at a charge of +1, and so small an ion may lie lower at one. Only the nearest neighbours are listed, so longer bonds may be left out.", "A shallow level's depth isn't the hybrid's own, since the model takes its mass and permittivity from the study in r²SCAN. In our tests on nine oxides of Zn, Cd or main-group metals, DD-RSH-CAM's gap was always wider than the measured one, by 0.7 eV on average. So this gap may be too wide, and levels may lie nearer one edge or both than is given.", "The remaining notes are on the crystal's structure and ground state.", "Learned potentials relaxed some other structures of this formula and put them higher, and DFT didn't calculate them, so one may still be lower."]}, "run_times": {"this_property": ["Our DFT code, r²SCAN DFPT permittivity and Born charges with their ground state (28 atoms, 20 k-points, further k-points of its own for the field's response): 27 s on 16 vCPUs (AMD EPYC).", "Our DFT code, RPA@r²SCAN dielectric matrix at one q-point with its ground state (28 atoms, 3 k-points, 2,094 empty bands, 100 eV screening cutoff): 95 s on 16 vCPUs (AMD EPYC).", "Our DFT code, DD-RSH-CAM single point (28 atoms, 12 k-points): 3.2 min on 16 vCPUs (AMD EPYC).", "Our DFT code, DD-RSH-CAM's screened stand-in single point with band energies (28 atoms, 12 k-points, bands at 2 k-points): 4.5 min on 16 vCPUs (AMD EPYC).", "Our DFT code, r²SCAN single point (28 atoms, 20 k-points): 31 s on 4 vCPUs (AMD EPYC).", "Our DFT code, HSE06 single point with band energies (28 atoms, 12 k-points, bands at 2 k-points): 4.3 min on 16 vCPUs (AMD EPYC).", "Our DFT code, r²SCAN single point with band energies (28 atoms, 48 k-points, bands at 4 k-points): 13 s on 16 vCPUs (AMD EPYC).", "Our DFT code, r²SCAN DFPT Γ-point phonons, permittivity and Born charges with their ground state (28 atoms, 20 k-points, further k-points of its own for the field's response): 88 s on 16 vCPUs (AMD EPYC).", "pydefect, finite-size charge corrections, 13 runs: 2 to 5 s each on 4 vCPUs, summing to 37 s.", "Its runs, timed or not, include those on the perfect crystal, and the semilocal search for the defect's structures."]}}